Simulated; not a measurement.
{"material": "ZrO2 with Al on 6.25% of the cation sites and compensating vacancies on 1.56% of the O sites, as a (111) film at +2% biaxial strain", "wanted": "its permittivity, stiffness and piezoelectric constants", "series": ["Fluorite oxides with 2 Al on cation sites and 1 anion vacancy, in a cell of 32 formula units, as a (111) film at +2% strain: the host changes", "ZrO2 with 2 Al on cation sites and 1 anion vacancy, in a cell of 32 formula units, as a (111) film: the strain changes", "ZrO2 with 2 X on cation sites and 1 anion vacancy, in a cell of 32 formula units, as a (111) film at +2% strain: the element X changes", "ZrO2 with 2n Al on cation sites and n anion vacancies, in a cell of 32 formula units, as a (111) film at +2% strain: the number n changes"], "method": "Plane-wave PAW DFT in our DFT code, at 0 K, in a neutral periodic cell of 32 formula units, Zr30Al2O63, with a smooth cutoff centred at 570 eV (510 in HSE06). Structures were searched with the learned potential PET-MAD, and relaxed on the forces of r²SCAN+rVV10. The cations are in one fixed quasi-random arrangement. Vacancies and guest anions are on the lowest sites that a search of each stress-free phase found. The search for the tetragonal phase leans against forms in which Hf and Zr lose their eighth bond, so such a form can lie lower. The film is a bulk cell with no surfaces, whose plane is held at this strain from the same composition's stress-free polar phase (positive is tensile). It can stretch and shear out of that plane. The other phases are clamped to that plane, each in the lowest of the orientations that fit it best. One that wasn't found may last in an orientation that fits less well. Values in r²SCAN, PBEsol and LDA are each relaxed again in that functional, on its own lattice. Gaps are between the last filled and the first empty level on four k-points that include Γ, after a search for lower electronic states, and HSE06's are on the r²SCAN+rVV10 structures. Optical permittivities and Born charges are by perturbation theory, on k-points that our DFT code refines. The ions' harmonic response, the stiffness and the Berry phases are by finite differences on the k-point (¼, ¼, ¼).", "definitions": "Permittivities are relative and at fixed strain, stiffnesses are at fixed field, and piezoelectric constants are the proper ones. All are those of one domain, with no part from moving walls, hopping defects or a change of phase. Axes 1, 2 and 3 are x, y and z, which lie along or near each cell's a, b and c. In the polar phase a is the long axis, and c points along the polarisation as counted from the fluorite structure. The tetragonal phase has a cell like the fluorite's, and its fourfold axis is that of its largest shift, which is usually a. d33f is along the normal of the film, with the plane across it clamped. A mean is a third of the trace. Stiffnesses are the slopes of the stress in the strained state, and C13 is that of σ3. The effective polar frequency is that at which one vibration with all the Born charges' strength would give the ions' part of the permittivity. The shifts are means along axis 3, for a field or a strain along it, and linearity is tested only there. Coordinations are Hoppe's effective ones.", "known_errors": ["Mean errors of r²SCAN+rVV10 against measurements at room temperature, with marks that were set beforehand: monoclinic and polar fluorites' static permittivity, 17% on 4 values (mark 25%); bulk yttria-stabilised zirconia's static permittivity, 21% on 4 values (mark 20%) and 44% on 1 change with doping, which misses; doped tetragonal and cubic films' static permittivity, 41% on 6 values (mark 25%), which misses; yttria-stabilised zirconia's optical permittivity, 9% on 1 value (mark 10%).", "For HfO2 and its alloys alone, the sizes were off by these amounts: static permittivity −31 to +145% (8 values).", "For ZrO2 and its alloys alone, the sizes were off by these amounts: static permittivity −11 to +27% (6 values); optical permittivity +9% (1 value).", "Laboratories differ by up to about half on these permittivities. Stiffnesses, piezoelectric constants, strained films and uncompensated vacancies weren't checked against measurements.", "Against denser k-meshes, in one or two doped cells, the semilocal permittivities, stiffnesses and e33 moved by 0.2% at most, and the shears' e by under 2%, but the one k-point splits tetragonal HfO2's two equal principal values by up to 6%.", "In 16 polar cells VASP, along our DFT code's patterns of shifts, differed on average by 2.9% in the ions' part of ε33, 3.7% in e33 and 0.6% in C33.", "In 3 doped hafnias, the standard deviation between two or three quasi-random arrangements was 0 to 2% in the monoclinic phase's mean static permittivity, 1 to 5% in the polar one's, 18 to 39% in the tetragonal one's and 7 to 43% in e33.", "In 5 doped zirconias, the standard deviation between two or three quasi-random arrangements was 0 to 1% in the monoclinic phase's mean static permittivity, 1 to 10% in the polar one's, 2 to 7% in the tetragonal one's and 3 to 32% in e33."], "doubts": ["Some of these results are doubtful; see the notes after them."], "phases": {"polar orthorhombic (Pca2₁)": {"mean_static_permittivity": {"r²SCAN+rVV10": 29.0, "r²SCAN": 28.3, "PBEsol": 31.2, "LDA": 29.3}, "static_permittivity_normal_to_the_film": {"r²SCAN+rVV10": 30.6, "r²SCAN": 28.9, "PBEsol": 32.7, "LDA": 31.5}, "static_permittivity_11_22_33": {"r²SCAN+rVV10": [21.3, 30.6, 35.2], "r²SCAN": [21.7, 30.6, 32.5], "PBEsol": [22.7, 32.0, 38.9], "LDA": [21.7, 30.1, 36.3]}, "mean_optical_permittivity": {"r²SCAN+rVV10": 4.92, "r²SCAN": 4.88, "PBEsol": 5.36, "LDA": 5.35}, "e33_C_per_m2": {"r²SCAN+rVV10": -1.4, "r²SCAN": -1.18, "PBEsol": -1.92, "LDA": -1.42}, "e31_C_per_m2": {"r²SCAN+rVV10": -2.24, "r²SCAN": -1.97, "PBEsol": -3.22, "LDA": -1.43}, "e32_C_per_m2": {"r²SCAN+rVV10": -2.24, "r²SCAN": -1.61, "PBEsol": -3.26, "LDA": -2.13}, "e15_C_per_m2": {"r²SCAN+rVV10": -0.38, "r²SCAN": -0.17, "PBEsol": -0.6, "LDA": -0.22}, "e24_C_per_m2": {"r²SCAN+rVV10": 0.99, "r²SCAN": 0.95, "PBEsol": 0.94, "LDA": 1.08}, "d33f_pm_per_V": {"r²SCAN+rVV10": 1.6, "r²SCAN": 1.54, "PBEsol": 3.13, "LDA": 2.34}, "C11_C22_C33_GPa": {"r²SCAN+rVV10": [246, 336, 369], "r²SCAN": [261, 333, 365], "PBEsol": [210, 281, 346], "LDA": [285, 355, 378]}, "C23_C13_C12_GPa": {"r²SCAN+rVV10": [111, 68, 73], "r²SCAN": [115, 74, 87], "PBEsol": [89, 53, 36], "LDA": [121, 91, 101]}, "C44_C55_C66_GPa": {"r²SCAN+rVV10": [67, 6, 73], "r²SCAN": [67, -10, 71], "PBEsol": [64, -59, 69], "LDA": [65, 29, 82]}, "gap_eV": {"r²SCAN+rVV10": 3.96, "r²SCAN": 4.02, "PBEsol": 3.54, "LDA": 3.51, "HSE06": 5.08}, "lattice_constants_A": {"r²SCAN+rVV10": [5.304, 5.076, 5.087], "r²SCAN": [5.315, 5.097, 5.094], "PBEsol": [5.285, 5.067, 5.074], "LDA": [5.236, 5.03, 5.036]}, "what_explains_them_in_r²SCAN+rVV10": {"angles_deg": [91.7, 91.6, 91.4], "volume_per_cation_site_A3": 34.2, "density_g_per_cm3": 5.763, "by_element": {"Al": {"coordination": 5.1, "bond_A": 1.914, "bader_charge_e": 2.59, "mean_born_charge_e": 3.37, "shift_against_O_pm_per_MV_per_cm": 0.88, "shift_against_O_pm_per_percent_of_strain": -0.93}, "Zr": {"coordination": 6.4, "bond_A": 2.139, "bader_charge_e": 2.69, "mean_born_charge_e": 5.32, "shift_against_O_pm_per_MV_per_cm": 1.35, "shift_against_O_pm_per_percent_of_strain": -1.01}, "O": {"coordination": 3.2, "bond_A": 2.122, "bader_charge_e": -1.36, "mean_born_charge_e": -2.64}}, "mean_stress_in_the_plane_GPa": 4.1, "anions'_mean_polar_shift_A": 0.203, "vacancies'_and_guest_anions'_sites": [{"what": "anion vacancy", "bonded_sites": ["Al", "Zr", "Zr"], "nearest_dopant_A": 2.2}], "effective_polar_frequency_per_cm": 273, "ions'_part_of_the_permittivity_33": {"linear": 30.3, "between fields of ±1 MV/cm": 30.4}, "with_the_ions_clamped": {"e33_C_per_m2": 0.51, "C33_GPa": 423}, "ions'_part_of_e33_C_per_m2": {"linear": -1.91, "between strains of ±0.5%": -1.92}}}, "tetragonal (P4₂/nmc)": {"orientation": "It has its fourfold axis at about 55° to the film's normal.", "mean_static_permittivity": {"r²SCAN+rVV10": 40.8, "r²SCAN": 42.8, "PBEsol": 42.9, "LDA": 44.3}, "static_permittivity_normal_to_the_film": {"r²SCAN+rVV10": 31.1, "r²SCAN": 32.5, "PBEsol": 33.2, "LDA": 30.5}, "static_permittivity's_principal_values": {"r²SCAN+rVV10": [19.0, 39.6, 63.7], "r²SCAN": [19.0, 40.1, 69.2], "PBEsol": [20.2, 42.3, 66.2], "LDA": [20.5, 40.5, 71.9]}, "mean_optical_permittivity": {"r²SCAN+rVV10": 4.92, "r²SCAN": 4.89, "PBEsol": 5.36, "LDA": 5.37}, "gap_eV": {"r²SCAN+rVV10": 4.31, "r²SCAN": 4.36, "PBEsol": 3.87, "LDA": 3.88, "HSE06": 5.42}, "lattice_constants_A": {"r²SCAN+rVV10": [5.235, 5.094, 5.099], "r²SCAN": [5.252, 5.105, 5.113], "PBEsol": [5.214, 5.085, 5.088], "LDA": [5.161, 5.05, 5.051]}, "share_of_Hf_and_Zr_with_eight_bonds_of_those_that_vacancies_allow": {"r²SCAN+rVV10": 0.53, "r²SCAN": 0.53, "PBEsol": 0.53, "LDA": 0.69}, "what_explains_them_in_r²SCAN+rVV10": {"angles_deg": [91.4, 92.2, 92.0], "volume_per_cation_site_A3": 33.94, "density_g_per_cm3": 5.808, "by_element": {"Al": {"coordination": 4.3, "bond_A": 1.85, "bader_charge_e": 2.58, "mean_born_charge_e": 3.21, "shift_against_O_pm_per_MV_per_cm": 0.34}, "Zr": {"coordination": 6.3, "bond_A": 2.137, "bader_charge_e": 2.69, "mean_born_charge_e": 5.33, "shift_against_O_pm_per_MV_per_cm": 2.15}, "O": {"coordination": 3.1, "bond_A": 2.111, "bader_charge_e": -1.36, "mean_born_charge_e": -2.64}}, "mean_stress_in_the_plane_GPa": 2.6, "anions'_mean_tetragonal_shift_along_a_b_c_A": [0.32, 0.01, 0.04], "vacancies'_and_guest_anions'_sites": [{"what": "anion vacancy", "bonded_sites": ["Al", "Zr", "Zr", "Zr"], "nearest_dopant_A": 2.4}], "effective_polar_frequency_per_cm": 224, "ions'_part_of_the_permittivity_33": {"linear": 46.0, "between fields of ±1 MV/cm": 47.6}}}, "monoclinic (P2₁/c)": {"orientation": "It has its long axis (when stress-free) at about 55° to the film's normal, its twofold axis at about 55° to the film's normal and the normal within its obtuse angle.", "mean_static_permittivity": {"r²SCAN+rVV10": 22.7, "r²SCAN": 22.4, "PBEsol": 22.6, "LDA": 21.1}, "static_permittivity_normal_to_the_film": {"r²SCAN+rVV10": 21.0, "r²SCAN": 20.9, "PBEsol": 21.8, "LDA": 20.6}, "static_permittivity's_principal_values": {"r²SCAN+rVV10": [18.5, 22.1, 27.5], "r²SCAN": [18.4, 22.1, 26.8], "PBEsol": [18.7, 23.1, 26.0], "LDA": [18.0, 21.6, 23.7]}, "mean_optical_permittivity": {"r²SCAN+rVV10": 4.92, "r²SCAN": 4.88, "PBEsol": 5.36, "LDA": 5.35}, "gap_eV": {"r²SCAN+rVV10": 4.19, "r²SCAN": 4.27, "PBEsol": 3.71, "LDA": 3.68, "HSE06": 5.31}, "lattice_constants_A": {"r²SCAN+rVV10": [5.126, 5.299, 4.97], "r²SCAN": [5.148, 5.305, 4.987], "PBEsol": [5.114, 5.292, 4.954], "LDA": [5.062, 5.259, 4.917]}, "what_explains_them_in_r²SCAN+rVV10": {"angles_deg": [90.5, 95.1, 90.9], "volume_per_cation_site_A3": 33.61, "density_g_per_cm3": 5.865, "by_element": {"Al": {"coordination": 5.3, "bond_A": 1.946, "bader_charge_e": 2.59, "mean_born_charge_e": 3.41, "shift_against_O_pm_per_MV_per_cm": 0.7}, "Zr": {"coordination": 6.6, "bond_A": 2.134, "bader_charge_e": 2.68, "mean_born_charge_e": 5.27, "shift_against_O_pm_per_MV_per_cm": 0.63}, "O": {"coordination": 3.3, "bond_A": 2.118, "bader_charge_e": -1.36, "mean_born_charge_e": -2.62}}, "mean_stress_in_the_plane_GPa": -2.1, "vacancies'_and_guest_anions'_sites": [{"what": "anion vacancy", "bonded_sites": ["Al", "Zr", "Zr"], "nearest_dopant_A": 2.1}], "effective_polar_frequency_per_cm": 322, "ions'_part_of_the_permittivity_33": {"linear": 17.5, "between fields of ±1 MV/cm": 17.5}}}}, "changes": {"from": "ZrO2 with Al on 6.25% of the cation sites and compensating vacancies on 1.56% of the O sites, as a (111) film at 0% biaxial strain", "the polar phase's static permittivity normal to the film": {"r²SCAN+rVV10": -0.1, "r²SCAN": -1.7, "PBEsol": -0.6, "LDA": -1.0, "methods_agree_on_the_sign": "too close to tell"}, "the polar phase's e33, in C/m²": {"r²SCAN+rVV10": 0.11, "r²SCAN": -0.03, "PBEsol": -0.31, "LDA": 0.5, "methods_agree_on_the_sign": "no"}, "the polar phase's d33 with its plane clamped, in pm/V": {"r²SCAN+rVV10": 5.19, "r²SCAN": 4.53, "PBEsol": 7.3, "LDA": 6.28, "methods_agree_on_the_sign": "yes"}, "the tetragonal phase's static permittivity normal to the film, with its fourfold axis at about 55° to the film's normal": {"r²SCAN+rVV10": -5.3, "r²SCAN": -1.6, "PBEsol": -4.8, "LDA": -6.1, "methods_agree_on_the_sign": "yes"}}, "r²SCAN+rVV10_structure_of_the_polar_phase": {"cell_A": [[10.605, -0.139, -0.168], [-0.118, 10.151, -0.168], [-0.118, -0.139, 10.173]], "fractional_positions": {"Al": "0.9910 0.9922 0.9866; 0.7802 0.5131 0.7341", "Zr": "0.9890 0.9887 0.4975; 0.0131 0.7633 0.7553; 0.0121 0.7611 0.2360; 0.9731 0.4896 0.9913; 0.9908 0.4945 0.5005; 0.0031 0.2422 0.7395; 0.0165 0.2520 0.2469; 0.7679 0.9957 0.7574; 0.7594 0.9887 0.2613; 0.7387 0.7510 0.9888; 0.7372 0.7572 0.5043; 0.7693 0.4949 0.2567; 0.7199 0.2802 0.9846; 0.7414 0.2706 0.5148; 0.4916 0.9898 0.0052; 0.4879 0.9894 0.5035; 0.5142 0.7510 0.7501; 0.5167 0.7498 0.2463; 0.4725 0.4889 0.0065; 0.4896 0.4922 0.5074; 0.5056 0.2483 0.7411; 0.5211 0.2572 0.2552; 0.2672 0.9923 0.7587; 0.2692 0.9948 0.2514; 0.2389 0.7561 0.0047; 0.2352 0.7583 0.5013; 0.2581 0.4986 0.7503; 0.2638 0.4894 0.2565; 0.2257 0.2497 0.0016; 0.2404 0.2589 0.5042", "O": "0.8657 0.8631 0.8742; 0.8888 0.8667 0.6244; 0.8591 0.8573 0.3720; 0.9009 0.9052 0.1183; 0.9254 0.6032 0.8242; 0.8200 0.5985 0.5775; 0.9353 0.5978 0.3288; 0.8244 0.6074 0.0907; 0.8223 0.3956 0.8688; 0.8927 0.3737 0.6308; 0.8655 0.3604 0.3765; 0.8788 0.3453 0.1164; 0.9179 0.1089 0.8684; 0.8403 0.1171 0.6081; 0.9269 0.0970 0.3310; 0.6130 0.8877 0.8746; 0.6406 0.9000 0.6234; 0.6131 0.8922 0.3730; 0.6491 0.8861 0.1220; 0.6828 0.6466 0.8161; 0.5683 0.6660 0.5709; 0.6814 0.6547 0.3272; 0.5694 0.6567 0.0701; 0.5754 0.3682 0.8896; 0.6467 0.4055 0.6420; 0.6176 0.3921 0.3847; 0.6315 0.4005 0.1300; 0.6725 0.1514 0.8286; 0.5801 0.1608 0.5755; 0.6869 0.1563 0.3383; 0.5997 0.1438 0.0928; 0.3624 0.8587 0.8789; 0.3888 0.8626 0.6293; 0.3618 0.8614 0.3782; 0.3985 0.8623 0.1282; 0.4269 0.5963 0.8314; 0.3219 0.5978 0.5781; 0.4338 0.5917 0.3290; 0.3170 0.5952 0.0863; 0.3325 0.3693 0.8819; 0.3885 0.3664 0.6308; 0.3665 0.3587 0.3808; 0.3848 0.3519 0.1305; 0.4283 0.0992 0.8421; 0.3344 0.1054 0.5923; 0.4358 0.0974 0.3335; 0.3256 0.0941 0.0794; 0.1082 0.9010 0.8892; 0.1391 0.8958 0.6288; 0.1096 0.8903 0.3774; 0.1542 0.8737 0.1377; 0.1765 0.6608 0.8272; 0.0727 0.6594 0.5810; 0.1796 0.6545 0.3266; 0.0660 0.6544 0.0686; 0.0846 0.3811 0.8719; 0.1383 0.3898 0.6234; 0.1162 0.3905 0.3753; 0.1328 0.3851 0.1240; 0.1725 0.1530 0.8226; 0.0785 0.1527 0.5739; 0.1825 0.1554 0.3288; 0.0645 0.1334 0.0817"}}, "notes_on_the_results": {"doubts": ["In r²SCAN+rVV10 the polar cell lies 25% of the way from the pure phase to the tetragonal phase, so its piezoelectric constants can be far from an undistorted one's.", "The methods disagree widely on the polar phase's e33, in C/m²: from -1.92 to -1.18.", "In every method the tetragonal cell has distorted with the cell's own period, and only 53 to 69% of the Hf and Zr that could have eight bonds keep them. That can halve its permittivity."]}, "run_times": ["one phase's search with PET-MAD, and its r²SCAN+rVV10 relaxations in our DFT code, 6 runs (95 atoms): 612 to 2,609 s each on 4 vCPUs (AMD EPYC).", "one phase's r²SCAN+rVV10 relaxations in our DFT code as a clamped film, with starts and steps from PET-MAD, 3 runs (95 atoms): 320 to 873 s each on 8 vCPUs (AMD EPYC 9755, Intel Xeon).", "r²SCAN+rVV10 relaxations and responses to fields and strains, for 3 phases, in our DFT code (95 atoms): 6,401 s on 16 vCPUs (Intel Xeon Platinum 8259CL).", "the phases relaxed again in r²SCAN, in our DFT code, with steps from PET-MAD (95 atoms): 206 s on 8 vCPUs (AMD EPYC).", "r²SCAN relaxations and responses to fields and strains, for 3 phases, in our DFT code (95 atoms): 1,647 s on 16 vCPUs (Intel Xeon).", "the phases relaxed again in PBEsol, in our DFT code, with steps from PET-MAD (95 atoms): 171 s on 8 vCPUs (AMD EPYC).", "PBEsol relaxations and responses to fields and strains, for 3 phases, in our DFT code (95 atoms): 2,947 s on 16 vCPUs (Intel Xeon).", "the phases relaxed again in LDA, in our DFT code, with steps from PET-MAD (95 atoms): 140 s on 8 vCPUs (AMD EPYC).", "LDA relaxations and responses to fields and strains, for 3 phases, in our DFT code (95 atoms): 3,944 s on 16 vCPUs (Intel Xeon).", "HSE06 single points in our DFT code, with a search for lower electronic states (95 atoms): 1,146 s on 16 vCPUs (Intel Xeon)."]}